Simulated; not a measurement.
{"formula": "Ni2Pd4Zn", "space_group": "C2/m", "property": "magnetocrystalline anisotropy and orbital moments", "method": {"name": "r²SCAN with spin–orbit coupling, in the projected form, by second variation, summed by tetrahedra", "program": "dft", "known_error": "On 20 ferromagnetic metals in our tests, given their measured structures and orders, it had the measured easy direction for 16 and the anisotropy constant within a factor of two for 10, but another order can reverse its sign. r²SCAN has no unique form for spins that can tilt. On 60 random magnets with small cells, in the DFT code but with smearing, older PAW data and coarser k-meshes, the spin–orbit part in its multicollinear form, which we trust less, differed from the projected form's by a median of 21%, and had the other sign for 6. In the projected form, second variation came within 10% of self-consistent runs for 56 of the 58 of those that had both."}, "notes": ["The anisotropy field is 2K/M, the magnetic hardness is √(K/μ₀M²), and the bound on the energy product is for a coercivity as large as that field.", "The anisotropy is for 0 K, and includes the dipolar energy. We haven't tested the orbital moments against measurements.", "An element's sites are numbered as they come in the structure.", "The remaining notes are on the crystal's structure and ground state.", "r²SCAN can give a metal moments that are too large, or that the real one lacks, and can choose the wrong order."], "values": {"anisotropy_constant_MJ_per_m3": 0.67, "anisotropy_energy_meV_per_magnetic_atom": 0.2, "easy_axis": "[1 0 −0.23]", "hard_axis": "[0.21 0 1]", "direction_is_clear_of_the_k_point_error": true, "anisotropy_field_T": 5.9, "magnetic_hardness_parameter": 3.24, "bound_on_the_energy_product_kJ_per_m3": 16, "spin_magnetisation_T": 0.28, "orbital_moments_μB": {"spins along [1 0 −0.23]": {"Ni": 0.088, "Pd1": 0.011, "Pd2": 0.021}, "spins along b": {"Ni": 0.068, "Pd1": 0.011, "Pd2": 0.019}}}, "structure": {"cell": {"a": 8.703, "b": 3.606, "c": 6.125, "beta": 98.36}, "sites": [["Ni", "4i", 0.1466, 0, 0.4354], ["Pd", "4i", 0.295, 0, 0.8495], ["Pd", "4i", 0.4273, 0, 0.2953], ["Zn", "2a", 0, 0, 0]], "relaxed_in": "r²SCAN", "starting_structure": "a calculated one from the Alexandria database"}, "ground_state": {"method": "r²SCAN", "program": "dft", "energy_above_hull_meV_per_atom": 75, "magnetic_order": "ferromagnetic"}, "notes_on_the_results": {"notes": ["Spin–orbit coupling is added to the collinear state by second variation. In r²SCAN the spin moments within atomic spheres are Ni 0.96, Pd1 0.12, Pd2 0.19 μB.", "The easiest direction is [1 0 −0.23]. Spins along b cost 0.199 meV per magnetic atom more, and along [0.21 0 1], the hardest, 0.279. The barrier between the first two is K = 0.67 MJ/m³, to within about 0.07 from the k-points and how they are summed.", "In meV per magnetic atom, the energy along b less that along [1 0 −0.23] is made of +0.159 from spin–orbit coupling in second variation with smearing, +0.039 from removing the smearing and +0.000 from the dipolar fields between the atoms (without a sample's shape). Half the change in each element's spin–orbit energy is Ni +0.051, Pd +0.108, Zn +0.003. That splits what two elements cause together equally between them, and would add up to the first part if second order were exact.", "Orbital moments are means over a site's atoms, projected on orthogonalised (Löwdin) atomic orbitals, in second variation, and positive where parallel to the atom's spin.", "The dipolar part is summed over the spin density of the run without spin–orbit coupling. It leaves out each atom's field on itself, taking an atom to be all the points that lie nearest to it.", "In its projected form, r²SCAN sees the spin density only along the direction that is being tested, so a tilt of the spins away from that direction has no exchange field.", "By the DFT code's own check, the state without spin–orbit coupling may be unstable. No lower one was sought, and it could have another anisotropy.", "The finest k-mesh has 12,960 points. The directions' energies are summed on it by tetrahedra, which have no smearing but converge more slowly with the k-mesh. The density, the spin and orbital moments and the elements' shares have a Gaussian smearing of 0.1 eV. The PAW data and the cutoff, of 528 eV, are the defaults of the DFT code."]}, "run_times": {"this_property": ["r²SCAN single point (7 atoms, 480 k-points, spin-polarised): 43 s on 8 vCPUs (Intel Xeon).", "NumPy and SciPy, dipolar sum over the spin density: 3 s on 8 vCPUs (Intel Xeon).", "r²SCAN single point with force-theorem magnetic anisotropy, continued from the converged state, 2 runs (7 atoms, 480 k-points, spin-polarised): 5.7 min (3,840-point k-mesh for the non-self-consistent bands) and 14 min (12,960-point k-mesh for the non-self-consistent bands) on 8 vCPUs (Intel Xeon).", "Together these used 2.7 vCPU-hours."]}}